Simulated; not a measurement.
{"formula": "TiTe3O8", "space_group": "Ia-3", "property": "spin–orbit splittings at the band edges", "method": {"name": "r²SCAN with spin–orbit coupling", "program": "dft", "known_error": "In our tests on 11 semiconductors with no atom heavier than tellurium, r²SCAN's split-off energies were typically 5% under the measured ones (in Carrier and Wei, arXiv:cond-mat/0403409), while its gaps are usually too narrow, and its spin splittings have had only one test against measurement (Sakano et al., arXiv:1205.3005)."}, "notes": ["The bands, and so the gap, were made self-consistent with spin–orbit coupling, with no atom moved.", "The crystal has an inversion, which with time reversal keeps every level twofold, so no band's spins are split.", "Coordinates of k are in the reciprocal axes of the conventional cell.", "The remaining notes are on the crystal's structure and ground state.", "In a wide-gap oxide of Ti, V, Nb, Ta, Mo or W, the gap in r²SCAN is typically 0 to 15% below the measured edge of absorption, by our tests."], "structure": {"cell": {"a": 11.061}, "sites": [["Ti", "8a", 0, 0, 0], ["Te", "24d", 0.2071, 0, 0.25], ["O", "16c", 0.1721, 0.1721, 0.1721], ["O", "48e", 0.061, 0.1334, 0.599]], "relaxed_in": "r²SCAN", "starting_structure": "a measured one from the Crystallography Open Database"}, "values": {"r²SCAN_gap_without_the_coupling_eV": 3.16, "r²SCAN_gap_with_the_coupling_eV": 3.11, "valence_top_at": "near k = (0.25, 0, 0)", "conduction_bottom_at": "Γ", "valence_spin_splitting_meV": 0, "valence_spin_splitting_coefficient_α_eV_Å": 0, "conduction_spin_splitting_meV": 0, "conduction_spin_splitting_coefficient_α_eV_Å": 0}, "ground_state": {"method": "r²SCAN", "program": "dft", "energy_above_hull_meV_per_atom": 0, "magnetic_order": "none"}, "notes_on_the_results": {"notes": ["Without the coupling, the conduction edge at Γ is a threefold level. With it, the second pair of levels there lies 49 meV higher than the first, and the third 49 meV higher. The closest fit to one threefold level has a split-off energy of 49 meV. That doesn't count as a value, since without the coupling another level lies only 147 meV beyond it, and may be among those pairs.", "Without the coupling, the valence edge isn't a threefold level that lies clear of the other bands, so it gets no split-off energy."]}, "run_times": {"this_property": ["r²SCAN+SOC single point with band energies (48 atoms, 3×3×3 k-mesh, with a search for the band edges over many further k-points): 42 s on 16 vCPUs (AMD EPYC)."]}}